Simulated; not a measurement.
{"formula": "TiSi2", "space_group": "Cmcm", "property": "dilute substitutional solute", "of": {"solute": "As"}, "method": {"name": "r²SCAN supercell, relaxed in a fixed cell and corrected for its strain", "program": "dft", "known_error": "In pure non-magnetic metals, plain r²SCAN missed 22 measured heats of solution by 0.13 eV on average and up to 0.5, 32 changes of volume by 0.6 Å³ and up to 3.8, with transition metals' the worst, and 18 bindings with a vacancy by 0.07 eV and up to 0.2, and all three heats at saturation were 0.3 to 0.7 eV too high; no compound was checked."}, "notes": ["One atom of As took the place of one of Si or Ti in a supercell of 54 atoms that repeats every 9.3 Å, and the atoms were relaxed in the fixed cell. Each of three unlike sites was calculated.", "No site between the atoms was calculated. Each relaxation kept its starting symmetry, so a lower form with less would have been missed. Zero-point motion and the entropy of vibrations are left out.", "An element's sites are numbered in the order in which the structure lists them."], "values": {"replaces": "Si", "site": ["Si", "4c", 0, 0.7503, 0.25], "heat_of_solution_from_its_element_eV": 0.46, "chemical_potential_of_the_replaced_atom_for_that_heat_from_its_element_eV": -0.05, "heat_of_solution_at_saturation_eV": 0.99, "change_of_volume_Å3_per_solute_atom": 3.9}, "structure": {"cell": {"a": 3.526, "b": 13.509, "c": 3.567}, "sites": [["Ti", "4c", 0, 0.1032, 0.25], ["Si", "4c", 0, 0.4417, 0.25], ["Si", "4c", 0, 0.7503, 0.25]], "relaxed_in": "r²SCAN", "starting_structure": "a calculated one from the Materials Project"}, "ground_state": {"method": "r²SCAN", "program": "dft", "energy_above_hull_meV_per_atom": 0, "magnetic_order": "none"}, "notes_on_the_results": {"notes": ["Its heat of solution on Si2 is 0.46 eV, counted from black As (space group Cmce, not its usual form). That is for the growth of the host that favours the solute most, with a chemical potential, counted from the element at 0 K, of −0.05 eV for Si, in equilibrium with solid TiSi from the Materials Project. It would be 0.47 eV on Si1 and 3.59 eV on Ti, in the growth that favours each. At saturation the heat on Si2 is 0.99 eV, with chemical potentials, counted from the elements at 0 K, of −0.48 eV for As and 0.00 eV for Si, in equilibrium with elemental Si and solid TiAs from the Materials Project. The higher that is, the less dissolves.", "Relaxing moves the nearest atoms: 4 Si by 0.07 Å outwards on average; 4 Ti by 0.01 Å inwards on average. By the cell's stress and the host's bulk modulus, each atom of As would swell the crystal by 3.9 Å³, or 27% of a mean atom's volume. No moment was put on the solute."]}, "run_times": {"this_property": ["Choice of a supercell: 3 s on 16 vCPUs (AMD EPYC).", "r²SCAN single point, 9 runs: from 13 s (6 atoms, 1,800 k-points) to 2.1 min (54 atoms, 200 k-points) on 16 vCPUs, summing to 8.8 min.", "r²SCAN relaxation in a fixed cell, 6 runs (54 atoms, 3×3×3 k-mesh): from 28 s (4 steps) to 47 s (7 steps) on 16 vCPUs (AMD EPYC), summing to 3.5 min.", "Together these used 3.3 vCPU-hours.", "Its runs, timed or not, include those on the perfect crystal, but not any shared ones behind its elements' energies and its competing phases."]}}